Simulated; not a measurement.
{"formula": "ZrO", "space_group": "P-62m", "property": "phonon-limited electrical resistivity", "method": {"name": "An attempt at harmonic phonons and their coupling to the electrons by linear response in r²SCAN, without spin–orbit coupling, and then at the Boltzmann equation, whose result our own script scales to the converged plasma energy", "program": "dft"}, "notes": ["The DFT code relaxed the crystal again in r²SCAN, where its volume is the same. Linear response gave its harmonic phonons and their coupling to the electrons, on a mesh that stands for a supercell 13 Å wide. The electrons' smearing of 0.4 eV, with which the phonons were calculated, can hide a weak charge-density wave."], "caution": "Some of these results are doubtful; see the notes after them.", "values": {"resistivity_300K_microohm_cm": null}, "structure": {"cell": {"a": 5.283, "c": 3.195}, "sites": [["Zr", "1a", 0, 0, 0], ["Zr", "2d", "1/3", "2/3", 0.5], ["O", "3f", 0.4058, 0, 0]], "relaxed_in": "r²SCAN", "starting_structure": "a calculated one from the Materials Cloud three-dimensional crystals database, as copied in the data set Massive Atomic Diversity"}, "ground_state": {"method": "r²SCAN", "program": "dft", "energy_above_hull_meV_per_atom": 0, "magnetic_order": "none"}, "notes_on_the_results": {"notes": ["No value is given. It is a semimetal or a poor metal, with a plasma energy of 0.8 eV in r²SCAN, whose few carriers depend too much on the functional and the mesh.", "The run's numbers follow all the same. They may be far off.", "By the Boltzmann equation, phonons give a perfect crystal 45.5 μΩ cm at 300 K, as the inverse of its mean conductivity. It is 35.0 in the plane of a and b, and 112 along c.", "Carriers, in r²SCAN: a plasma energy of 0.78 eV, 0.03 states per eV per atom at the Fermi level, and a root mean square speed of 0.32 × 10⁶ m/s. The plasma energy is a root mean square over directions. It is 0.840 in the plane of a and b, and 0.660 along c.", "Scattering: λ = 0.06, and λ_tr = 0.04 with each collision counted by how much it turns the current. Half of λ_tr comes from phonons under 21.1 meV. The lifetime, by Drude's formula, is 175 fs.", "In μΩ cm, the resistivity is 1207 λ_tr over the square of the plasma energy in eV, times 0.88 for how fully 300 K excites the phonons, and times 0.66 for the rest: the current favours the states that scatter least, and the bands change within kT of the Fermi level. With only the temperature and the phonons' excitation changed, as in Ziman's formula, it rises by 0.410% per K at 300 K, and falls to 6.6 μΩ cm at 77 K, where that formula errs high. Half of the resistivity at 77 K comes from phonons under 5.7 meV.", "The mean free path, weighted by the current, is 115 nm. A square wire 8 nm wide along a, the best of three directions at right angles, would have 332 μΩ cm, if its walls scatter every electron diffusely. That isn't converged, so it isn't among the values.", "By Drude's formula, the resistivity is scaled from the plasma energy on the Fermi surface's mesh to the converged one. The mean free path isn't scaled, and its change with the mesh isn't given. With an eighth of the points on the mesh for the Fermi surface, the resistivity comes out 3% higher, and changes by up to 4% along single directions, and the wire's differs by 39%. The full mesh's density of states is within 3% of the converged one. The phonons' own mesh wasn't refined. The phonons were calculated directly at only some of the wavevectors that would double the primitive cell, so an instability there could be missed. They are only interpolated at q = (0.5, 0, 0) and q = (0.5, 0, 0.5) in the reciprocal axes of the cell that is given.", "The remaining notes are on the crystal's structure and ground state.", "The ground state's bands, in r²SCAN, touch or overlap only slightly, and that functional can close a real gap."], "on_the_method": {"known_error": "In our tests it gave 0.35 to 1.6 times the measured resistivities of 37 compounds, and typically 0.85 times. Those runs had passed the checks that this one failed."}}, "run_times": {"this_property": ["r²SCAN single point, 2 runs (6 atoms): 5 s (175 k-points) and 14 s (1,600 k-points) on 4 vCPUs (AMD EPYC).", "r²SCAN relaxation (6 atoms, 588 k-points, 4 steps): 10 s on 4 vCPUs (AMD EPYC).", "r²SCAN DFPT electron–phonon coupling with its ground state, Boltzmann resistivity and Eliashberg equations (6 atoms, 972 k-points, 36-point q-mesh, 18,432-point fine k- and q-mesh): 60 min on 60 vCPUs (Intel Xeon).", "Together these used 60 vCPU-hours."]}}